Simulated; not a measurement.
{"formula": "Bi3In4S10", "space_group": "P-1", "property": "point defect", "of": {"defect": "As on S's site", "site": ["S", "2i", 0.3686, 0.5193, 0.8976]}, "method": {"name": "r²SCAN supercell at one k-point, searched from several starting structures in PBEsol, corrected for its size, and set against HSE06's band edges", "program": "VASP 6.6.1, with our DFT code for the band edges and the permittivity, and pydefect 0.10.1 for the correction", "known_error": "Twenty-four acceptors' levels were 0.26 eV from measured ones on average, and mostly too deep; formation energies were 0.5 eV off for Schottky and Frenkel pairs, nearly all in halides, and a like calculation of neutral oxygen vacancies was 0.8 eV off."}, "notes": ["Charges from +3 to −1 were calculated, in a supercell of 136 atoms whose images lie 14.0 Å apart. There, at one mean-value k-point, away from Γ, VASP relaxed 17 defect structures with PBEsol, and then, with r²SCAN, the best at each charge that the defect held. A relaxation stops, often at its first step in the second functional, once it is predicted to gain under 4 meV more in the first or 8 meV in the second, and that gain is counted. One that runs out of steps may have up to 50 meV left. The size correction (after Kumagai and Oba) uses a static permittivity of 32 to 62 by axis. Of three sites it is on the one that is lowest at a charge of −1, by 0.19 and 0.28 eV in PBEsol. Its other charges were started only there, and on another site its levels may differ. Of the 40 sites that S has, only three were calculated.", "Only the nearest neighbours are listed, so longer bonds may be left out.", "The remaining notes are on the crystal's structure and ground state.", "Without spin–orbit coupling, the gap in r²SCAN of a compound of Pb, Bi or Po can be far wider than the real one, as it is in PbTe and Bi₂Te₃.", "With spin–orbit coupling a gap in r²SCAN is usually too narrow, so it needn't be nearer the real one than the gap without."], "caution": "The crystal's structure or ground state is in some doubt; see the notes after the results.", "structure": {"cell": {"a": 7.705, "b": 11.677, "c": 17.923, "alpha": 82.18, "beta": 89.96, "gamma": 89.96}, "sites": [["Bi", "2i", 0.0764, 0.247, 0.1163], ["Bi", "2i", 0.1242, 0.4443, 0.8117], ["Bi", "2i", 0.1271, 0.3099, 0.3659], ["Bi", "2i", 0.3276, 0.751, 0.8837], ["Bi", "2i", 0.3748, 0.5397, 0.1894], ["Bi", "2i", 0.3763, 0.6893, 0.6342], ["In", "2i", 0.1254, 0.0892, 0.7618], ["In", "2i", 0.125, 0.4026, 0.5798], ["In", "2i", 0.1248, 0.957, 0.4153], ["In", "2i", 0.1286, 0.8754, 0.0598], ["In", "2i", 0.3745, 0.0435, 0.5842], ["In", "2i", 0.375, 0.5993, 0.4199], ["In", "2i", 0.3759, 0.9161, 0.2372], ["In", "2i", 0.3786, 0.1277, 0.9457], ["S", "2i", 0.1198, 0.2622, 0.9715], ["S", "2i", 0.1198, 0.4789, 0.1022], ["S", "2i", 0.1225, 0.0453, 0.2725], ["S", "2i", 0.1244, 0.6678, 0.7405], ["S", "2i", 0.1252, 0.1859, 0.6188], ["S", "2i", 0.125, 0.6173, 0.5235], ["S", "2i", 0.1253, 0.8974, 0.5603], ["S", "2i", 0.1249, 0.9797, 0.9133], ["S", "2i", 0.1261, 0.7807, 0.1971], ["S", "2i", 0.1268, 0.543, 0.3305], ["S", "2i", 0.3686, 0.5193, 0.8976], ["S", "2i", 0.3702, 0.7327, 0.0278], ["S", "2i", 0.3723, 0.9556, 0.7275], ["S", "2i", 0.3753, 0.1028, 0.4391], ["S", "2i", 0.3747, 0.2196, 0.8069], ["S", "2i", 0.3753, 0.3836, 0.4767], ["S", "2i", 0.3765, 0.0178, 0.0863], ["S", "2i", 0.3756, 0.3215, 0.257], ["S", "2i", 0.3763, 0.4563, 0.67], ["S", "2i", 0.3756, 0.8163, 0.3804]], "relaxed_in": "r²SCAN", "starting_structure": "a calculated one from the Materials Project"}, "values": {"host_band_gap_eV": 1.58, "stable_charges": [3, -1], "transition_levels": [{"charges": "+3/-1", "above_valence_band_eV": 0.51, "below_conduction_band_eV": 1.07}], "formation_energy_with_fermi_level_at_valence_band_top_eV": {"+3": -0.87, "+2": 0.25, "+1": 0.56, "-1": 1.17}, "formation_energy_with_fermi_level_in_mid_gap_eV": 0.38, "growth_for_these_energies": {"favours_the_defect": "most", "chemical_potentials_from_elements_at_0_K_eV": {"As": -0.07, "S": -0.73}, "in_equilibrium_with": ["the phases into which the crystal would decompose, in its place", "elemental Bi", "solid In₂S₃ from the Materials Project", "solid BiInS₃ (structure by analogy)", "solid BiAs (structure by analogy)"]}}, "ground_state": {"method": "r²SCAN", "program": "our DFT code", "energy_above_hull_meV_per_atom": 9, "magnetic_order": "none"}, "notes_on_the_results": {"notes": ["Aligned by the mean electrostatic potential, HSE06's valence-band top lies 0.24 eV below r²SCAN's, and its conduction-band bottom 0.06 eV above r²SCAN's, whose gap is 1.27 eV with the supercell's settings. These values leave out spin–orbit coupling, which narrows the ground state's gap by 0.28 eV. Unless it is said below, a deep level stays put while those edges move, so its depth changes by that edge's shift.", "The level (+3/−1) takes more than one electron at once (negative U), and there the charge +2 lies 0.61 eV higher, +1 lies 0.41 eV higher and 0 lies 0.27 eV higher with its hole self-trapped (and its self-interaction taken out).", "At a charge of −1, it has 3 Bi at 2.73 Å, where S had 3 Bi at 2.66 to 2.70 Å, and lies 0.3 Å off the site. At a charge of +3, it has 1 S at 2.33 Å and 2 Bi at 2.73 to 2.81 Å, where S had 3 Bi at 2.66 to 2.70 Å (of which 1 Bi is now 3.11 Å away), and lies 0.4 Å off the site, and one S atom has moved 1.2 Å towards the defect's site.", "At a charge of +1 it or the atoms near it can rearrange, but the best such structure that was found misses being stable by 0.41 eV where it comes nearest: it has 1 S at 2.33 Å and 3 Bi at 2.72 to 2.85 Å, where S had 3 Bi at 2.66 to 2.70 Å, and lies 0.7 Å off the site, and 2 Bi atoms have moved 0.6 to 0.7 Å off their sites.", "These energies put the crystal 9 meV per atom above its competing phases of other formulas, which is within the functional's error, so it is taken as level with them, which narrows the chemical potentials' range or fixes them.", "The following capture's numbers are only for information, and aren't settled, since one of its two states is never stable. At a charge of 0 the defect can capture an electron from the conduction-band bottom, which frees 1.34 eV. The atoms then move, by 3.5 amu^½ Å in mass-weighted distance, and give 0.21 eV to phonons, so the emission peaks at 1.13 eV. Of that relaxation, 0.09 eV is the correction for the cell's size, mostly for the ions' polarisation beyond it. The motion and its forces are only those within the cell. By the forces that set off that motion, the phonons' mean energy is 23 meV, and so the Huang–Rhys factor is 9.1. That makes the band 0.16 eV wide at half its height in the cold, and 0.25 eV at 300 K. The two states' parabolas cross 1.5 eV up, which is the classical barrier to capture without light. Any error in HSE06's gap passes into these energies. This capture is at the level (0/−1), 0.24 eV above the valence-band top and 1.34 eV below the conduction-band bottom. That isn't among the levels above, since the state at a charge of 0 misses being stable by 0.27 eV where it comes nearest. In that state the hole traps itself. It is shared by two Bi that were already bonded, and hold 21% of its orbital each. Their bond lengthens from 3.10 to 3.24 Å. The first Bi's 3 bonds to S, of 2.62 to 3.13 Å, change by between −0.12 and +0.05 Å.", "With the Fermi level at the valence-band top, the formation energy is 0.93 eV at a charge of 0. By these runs that charge is never stable.", "With the Fermi level less than 0.29 eV above the valence-band top, or less than 0.41 eV below the conduction-band bottom, its energy is below zero, so it would form until it had pushed the Fermi level back.", "The remaining notes are on the crystal's structure and ground state.", "The crystal's relaxation began in space group P1 with 68 atoms in the primitive cell, and ended within 0.03 Å of the higher symmetry of space group P-1.", "The ground state's band edges weren't searched for again with spin–orbit coupling, so its gap with that may be too wide."]}, "run_times": {"this_property": ["Our DFT code, r²SCAN single point, 2 runs (68 atoms): 26 s (8 k-points) and 80 s (30 k-points) on 16 vCPUs (Intel Xeon).", "Our DFT code, HSE06 single point with band energies (68 atoms, 4 k-points, bands at 3 k-points): 3.8 h on 32 vCPUs (Intel Xeon).", "Our DFT code, r²SCAN single point with band energies (68 atoms, 18 k-points, bands at 4 k-points): 94 s on 16 vCPUs (Intel Xeon).", "Our DFT code, r²SCAN DFPT Γ-point phonons, permittivity and Born charges with their ground state (68 atoms, 12 k-points, further k-points of its own for the field's response): 79 min on 16 vCPUs (Intel Xeon).", "pydefect, finite-size charge corrections, 43 runs: 2 to 9 s each on 4 vCPUs, summing to 2.7 min.", "Its runs, timed or not, include those on the perfect crystal, and any on an element, but not those behind its hull of competing phases."]}}